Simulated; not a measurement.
{"formula": "Rb2KYbF6", "space_group": "P2_1/c", "property": "orbital make-up of the electronic states", "method": {"name": "r²SCAN, with Löwdin's projections of the states", "program": "our DFT code", "known_error": "In our tests on 61 crystals, our DFT code and VASP agreed within 0.05 eV on a centre and 1 point on a share nine times in ten, but another choice of orbitals often changes a share by 10 to 60% of itself, and typically moves a centre by 0.1 eV, or by 0.3 for an early metal's d and 0.7 for a metal's p."}, "notes": ["Our DFT code projects the states on free atoms' orbitals, made orthogonal by Löwdin's method, and our own script averages over energy, so counts and shares are approximate.", "A shell's centre is the mean energy of the middle 80% of its filled states, over all its element's atoms, and its marks are the means around their 10% and 90% points. Its count includes its share of the bonds, so a formally empty shell has one too.", "What a shell has below the lowest energy that is counted, as in the 2s bands of N, O and F, is left out, so its count can be short.", "Energies are from the valence-band top, and states are counted down to −12 eV, or −17 for Rb 4p and K 3p. A shell may have gaps between its marks, so its centre is a mean and needn't be a level. Weight in a distant band can pull a mark far out, and the centre too.", "The shares of the highest filled and the lowest empty state are means over any states that are degenerate with them. Those within 0.3 eV can differ, since a flatter band nearby can outweigh that state.", "The rest of the states lies in shells that aren't named, such as most elements' outer s, or in no orbital, as between the atoms. Most metals' empty p shells aren't projected on, so their neighbours' counts and shares take in part of that weight.", "The d shell of Yb is wide enough to take in part of the neighbours' states, so its weight in the filled states can be too high.", "These states are calculated without spin–orbit coupling, which would split Rb 4p and Yb 4f.", "The remaining notes are on the crystal's structure and ground state.", "r²SCAN binds trivalent Yb too weakly, by about 0.6 eV for each Yb atom beyond its usual error, and divalent YbCl₂ by 0.4, in our tests against measurement. It also puts Yb's filled 4f levels too high, which narrows the gap of a compound of divalent Yb or closes it.", "Beside the open 4f shell of trivalent Ce, Eu or Yb, the gap in r²SCAN usually opens at the 4f levels, and was 4 to 8 times too narrow in our tests on five oxides.", "With spin–orbit coupling a gap in r²SCAN is usually too narrow, so it needn't be nearer the real one than the gap without.", "r²SCAN can choose the wrong magnetic order, or give one to a crystal that really has none."], "caution": "The crystal's structure or ground state is in some doubt; see the notes after the results.", "structure": {"cell": {"a": 6.456, "b": 6.59, "c": 11.147, "beta": 124.99}, "sites": [["Rb", "4e", 0.2363, 0.0421, 0.7485], ["K", "2a", 0, 0, 0], ["Yb", "2d", 0.5, 0, 0.5], ["F", "4e", 0.1939, 0.1866, 0.4589], ["F", "4e", 0.2649, 0.7386, 0.4491], ["F", "4e", 0.3616, 0.0369, 0.275]], "relaxed_in": "r²SCAN", "starting_structure": "a guess, made by putting other elements into another crystal's structure, and relaxing or resizing it with learned potentials"}, "values": {"filled_shells": {"Rb 4p": {"electrons_per_atom": 5.9, "centre_eV": -8.96, "lower_mark_eV": -9.0, "upper_mark_eV": -8.9}, "K 3p": {"electrons_per_atom": 6.0, "centre_eV": -11.15, "lower_mark_eV": -11.2, "upper_mark_eV": -11.1}, "Yb 5d": {"electrons_per_atom": 1.0, "centre_eV": -3.39, "lower_mark_eV": -5.8, "upper_mark_eV": -3.2}, "Yb 4f": {"electrons_per_atom": 13.0, "centre_eV": -1.08, "lower_mark_eV": -2.6, "upper_mark_eV": -0.1}, "F 2p": {"electrons_per_atom": 5.7, "centre_eV": -2.89, "lower_mark_eV": -3.6, "upper_mark_eV": -2.2}}, "shares_within_0.3_eV_of_the_valence_band_top_percent": {"Yb 4f": 95, "F 2p": 4}, "shares_within_0.3_eV_of_the_conduction_band_bottom_percent": {"Yb 4f": 95, "F 2p": 5, "the rest": 1}, "shares_of_the_highest_filled_state_percent": {"Yb 4f": 92, "F 2p": 7, "the rest": 1}, "shares_of_the_lowest_empty_state_percent": {"Yb 4f": 95, "F 2p": 4, "the rest": 1}, "other_spins_edge_below_the_valence_band_top_eV": 0.98, "other_spins_edge_above_the_conduction_band_bottom_eV": 3.85, "top_and_bottom_have_opposite_spins": false}, "ground_state": {"method": "r²SCAN", "program": "our DFT code", "energy_above_hull_meV_per_atom": 0, "magnetic_order": "ferromagnetic", "kind_of_order_is_decided_in_this_method": false}, "notes_on_the_results": {"notes": ["The highest energy at which Rb 4p holds most of the states is −8.86 eV, and the next band begins 5.00 eV above that. The highest energy at which K 3p holds most of the states is −11.11 eV, and the next band begins 2.00 eV above that.", "The remaining notes are on the crystal's structure and ground state.", "The magnetic order is undecided, since the lowest states are too close to rank with confidence."]}, "run_times": {"this_property": ["Our DFT code, r²SCAN single point with density of states (20 atoms, 48 k-points, 486-point k-mesh for the density of states, spin-polarised): 3.5 min on 16 vCPUs (Intel Xeon)."]}}